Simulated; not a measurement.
{"fragment": "Rh(PF3)2", "formula": "RhP2F6", "face": "Rh(111)", "about": "Part of a network of reactions for the thermal atomic layer deposition of Rh on itself. The slab was cut from the crystal at rev-vdW-DF2's lattice (a = 3.811 Å), and is 6.6 Å thick, with its lowest 50% of atoms held. In rev-vdW-DF2's tests of this slab with Cl, CO and an adatom, a finer k-mesh than the energies' moved an energy of adsorption by up to 0.01 eV (0.6%), a wider cell (where the site was the same) by 0.04 eV (2.1%), and more held layers by 0.06 eV (3.0%), where the percentages are of those energies' mean size. The clean slab has no moment in rev-vdW-DF2, but r²SCAN+rVV10 has a magnetic state that is 3 meV an atom lower, which isn't used.", "method": "Plane-wave PAW DFT. rev-vdW-DF2 made the structures and vibrations, from starts that learned potentials proposed, and r²SCAN+rVV10, optB88-vdW and RPBE are single points on those structures. optB88-vdW is close kin to rev-vdW-DF2, so their agreement shows little, and RPBE has no dispersion, so it binds large fragments too weakly. A star marks what is adsorbed. Each fragment is alone in its cell on a clean face, where a film that grows is crowded and rough. Energies are electronic, with no zero-point energy unless they say so. The slab is Rh64, with its lowest 32 atoms held, in a cell of 1.01 nm² by 25 Å, with a dipole correction. Its k-mesh is 2×2 shifted for structures and 3×3 shifted for energies, which are extrapolated from a Gaussian smearing of 0.2 eV. Each energy had a search for lower electronic states. rev-vdW-DF2's also tested for a magnet, and the other methods have spin only where it found one. Free molecules and solids were relaxed in rev-vdW-DF2 too, in cells and meshes of their own, and each method has one cutoff for them and the slab. Atoms count as bonded within 1.22 times the sum of their covalent radii plus 0.1 Å, and hollows of different stacking aren't told apart. Wavenumbers are with the slab held still, so by the reduced mass the stretch of a bond to one of its atoms is too low, by up to about half where that atom is much the lighter.", "search": "The learned potential PET-MAD relaxed 112 starts, which were made by docking it at random sites. It then tried 96 changes to the lowest. Another learned potential relaxed 144 more starts. DFT relaxed 5 of the proposed structures.", "known_errors": ["Against 9 binding energies of H, O and small molecules on Ru, Rh and Ir, derived from measurements, the mean absolute error was 0.33 eV (29% of the mean size) in rev-vdW-DF2, 0.49 (43%) in r²SCAN+rVV10, 0.33 (29%) in optB88-vdW and 0.29 (25%) in RPBE. In rev-vdW-DF2, all of them were too strong. RPBE's error is mostly that of NH₃ and two alkanes, which it binds too weakly or not at all. In rev-vdW-DF2, 7 differences between them of over 0.2 eV (0.61 on average) were 25% off, and 100% had the right sign. So rev-vdW-DF2 missed our pass mark (0.2 eV and 25%, with differences under 50% off and 85% right in sign). Trends between faces are barely tested. No measured case had a halogen, a precursor or a large ligand, or was on Mo or a compound.", "In all 26 whole reactions that were checked against tabulated enthalpies (of metal halides, carbonyls and RuO₄), all four methods put the way from the gaseous precursor to the film too far uphill, by a mean 1.6 to 1.9 eV a molecule (47% to 57% of the mean size). Their spread doesn't show this error, and how it's shared among the steps is unknown.", "A random 75 early fragments were searched again, about three times as hard and from another seed. In rev-vdW-DF2 that found a state over 0.1 eV lower (3% of a mean formation energy) in 6 of them, by at most 0.8 eV. The larger ones among them had had about 50 to 65 starts on PET-MAD, where later ones have 112."], "first_starts_that_became_something_else_on_PET-MAD": {"Rh(PF2)F(PF3)*": 18, "Rh(PF2)(PF3)* + F*": 11, "Rh(PF3)* + PF3*": 4, "Rh(PF2)* + PF3* + F*": 2}, "formation_energy_eV": {"reaction": "Rh(solid) + 6 HF(g) + 2 PH3(g) → Rh(PF3)2* + 6 H2(g)", "rev-vdW-DF2": -4.75, "r²SCAN+rVV10": -5.46, "optB88-vdW": -5.13, "RPBE": -3.12, "range": "2.34 eV, 51% of their mean size (0.71 eV without RPBE)", "signs": "agree"}, "in_rev-vdW-DF2": {"bonded": "Rh to 3 Rh", "bonds_to_the_slab_Å": {"Rh1–Rh(s)": [2.57, 2.57, 2.69]}, "own_bonds_Å": {"Rh1–P3": 2.18, "F2–P3": 1.58, "P3–F4": 1.58, "P3–F5": 1.58, "Rh1–P7": 2.18, "F6–P7": 1.59, "P7–F8": 1.58, "P7–F9": 1.58}, "bader_charge_e": -0.05, "bader_charges_e": {"Rh1": -0.11, "F2": -0.79, "P3": 2.42, "F4": -0.81, "F5": -0.8, "F6": -0.81, "P7": 2.42, "F8": -0.8, "F9": -0.79}, "work_function_eV": {"clean": 5.43, "with_it": 5.66}, "d_band_centre_of_the_bonded_atoms_when_clean_eV": -1.77, "largest_move_of_a_slab_atom_Å": 0.05, "wavenumbers_cm-1": "21 24 26 29 36 66 67 75 128 168 177 193 209 264 282 338 346 347 356 479 496 780 796 806 812 820 860", "poses_and_their_eV_above_it_on_the_structures_mesh": [["Rh to 3 Rh", 0.0], ["Rh to 3 Rh; P to 1 Rh", 0.08], ["Rh to 4 Rh; P to 1 Rh", 0.09], ["Rh to 3 Rh; P to 3 Rh", 0.11]], "structure_Å": "Rh1 0.00 0.00 2.07; F2 1.30 0.94 4.93; P3 1.25 1.22 3.38; F4 2.82 1.25 3.13; F5 1.01 2.78 3.46; F6 0.27 -3.08 3.10; P7 -0.44 -1.69 3.38; F8 -1.92 -2.22 3.48; F9 -0.14 -1.62 4.92; Rh(s) -1.23 -0.91 0.01; Rh(s) 0.17 1.51 0.01; Rh(s) 1.52 -0.88 0.04"}, "run_times": ["a search for a fragment's poses with the learned potential PET-MAD (73 atoms): 970 s on 16 vCPUs (AMD EPYC).", "relaxations with a learned potential, and not DFT (73 atoms): 10 s on one shared H100.", "rev-vdW-DF2 relaxation of a slab, 6 runs (64 to 73 atoms): 27 to 364 s each on 16 vCPUs (AMD EPYC).", "rev-vdW-DF2 single point on a slab, with a search for lower electronic states, 4 runs (64 to 73 atoms): 18 to 422 s each on 16 vCPUs (AMD EPYC).", "r²SCAN+rVV10 single point on a slab, with a search for lower electronic states, 2 runs (64 to 73 atoms): 101 to 219 s each on 16 vCPUs (AMD EPYC).", "optB88-vdW single point on a slab, with a search for lower electronic states, 2 runs (64 to 73 atoms): 40 to 72 s each on 16 vCPUs (AMD EPYC).", "RPBE single point on a slab, with a search for lower electronic states, 2 runs (64 to 73 atoms): 29 to 64 s each on 16 vCPUs (AMD EPYC).", "rev-vdW-DF2 force constants of an adsorbate by finite differences in the DFT code, 2 runs (73 atoms): 477 to 542 s each on 16 vCPUs (AMD EPYC)."]}